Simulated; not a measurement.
{"formula": "BaGdO2", "space_group": "R-3m", "property": "relaxed structure and formation energy", "method": {"name": "r²SCAN", "program": "dft", "known_error": "On oxides and halides in our tests, it missed measured formation enthalpies by 0.07 eV per atom and volumes by 1% on average. Its competing phases and elements may have used any of our builds. Put on one zero, their energies agreed within 0.13 meV per atom in nine of ten, but about one magnetic run in fifty ended in another state."}, "notes": ["A learned potential took the relaxation's first steps, and DFT finished it. No distortion of lower symmetry was looked for, except any that an order of spins or orbitals brings, so the crystal may be unstable against one.", "The hull is built from a list of measured and predicted phases of these elements, in the same method. Most of those were relaxed by a learned potential and then loosely by DFT, which in a few left the potential's cell as it was.", "The states at the Fermi level are averaged over about 0.1 eV.", "The formation energy is relative to bcc Ba, ferromagnetic hcp Gd and O₂ molecules.", "Our list of phases has no other structure of this formula, so none was compared.", "Without a U, r²SCAN can turn an insulating oxide or halide with moments into a metal.", "r²SCAN can choose the wrong magnetic order in a metal."], "structure": {"cell": {"a": 3.581, "c": 18.751}, "sites": [["Ba", "3a", 0, 0, 0], ["Gd", "3b", 0, 0, 0.5], ["O", "6c", 0, 0, 0.2296]], "relaxed_in": "r²SCAN", "before_relaxation": {"source": "a calculated one from the Alexandria database", "space_group": "R-3m", "cell": {"a": 3.61, "c": 18.984}, "sites": [["Ba", "3a", 0, 0, 0], ["Gd", "3b", 0, 0, 0.5], ["O", "6c", 0, 0, 0.2295]]}}, "values": {"formation_energy_eV_per_atom": -2.954, "energy_above_hull_meV_per_atom": 90, "cohesive_energy_eV_per_atom": 5.89, "band_gap_eV": 0.0, "states_at_fermi_level_per_eV_per_atom": 0.3, "unenhanced_sommerfeld_coefficient_mJ_per_K2_per_mol_of_atoms": 0.7, "density_g_per_cm3": 7.81, "volume_Å3_per_atom": 17.35, "magnetic_order": "antiferromagnetic", "kind_of_order_is_decided_in_this_method": true, "net_moment_μB_per_formula_unit": 0.0, "dimensions_of_bonding": 3, "is_polar": false, "nearest_neighbours_Å": {"Gd–O": 2.38, "Ba–O": 2.84}, "neighbours": {"Ba": "6 O at 2.84 Å [BaO₆ octahedron, angles 78 to 102°]", "Gd": "6 O at 2.38 Å [GdO₆ octahedron, angles 82 to 98°]", "O": "3 Gd at 2.38 Å and 3 Ba at 2.84 Å"}, "shortest_distances_of_other_pairs_Å": {"Ba–Ba": 3.58, "Gd–Gd": 3.58, "Ba–Gd": 3.75}, "lowest_mixture_of_other_formulas": [{"formula": "BaGd2O4", "space_group": "Pnma", "share_of_atoms": 0.875, "formation_energy_eV_per_atom": -3.479, "structure_is_from": "the Materials Project"}, {"formula": "Ba", "share_of_atoms": 0.125}], "energy_above_that_mixture_meV_per_atom": 90}, "notes_on_the_results": {"notes": ["Through its 6 O, Ba shares edges with 6 Ba and 6 Gd, and corners with 6 Gd. Through its 6 O, Gd shares edges with 6 Ba and 6 Gd, and corners with 6 Ba."]}, "run_times": {"relaxation_and_ground_state": ["The learned potential PET-OMat, first guess at the structure, which DFT may not use (4 atoms): 7 s on 4 vCPUs (Intel Xeon).", "r²SCAN single point, 7 runs (spin-polarised): from 5 s (4 atoms, 256 k-points, light settings) to 2.0 min (8 atoms, 1,600 k-points) on 4 vCPUs, summing to 3.3 min.", "r²SCAN single point, 2 runs (16 atoms, 64 k-points, spin-polarised, light settings): 9 to 14 s each on 16 vCPUs.", "r²SCAN relaxation (4 atoms, 578 k-points, spin-polarised, 5 steps): 15 s on 4 vCPUs (Intel Xeon 6975P-C).", "r²SCAN relaxation (4 atoms, 3,200 k-points, spin-polarised, 5 steps): 23 s on 16 vCPUs (AMD EPYC).", "r²SCAN single point with band energies (8 atoms, 1,600 k-points, bands at 446 k-points, spin-polarised): 41 s on 16 vCPUs (AMD EPYC).", "Together these used 38 vCPU-minutes."]}}